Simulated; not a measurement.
{"formula": "Ni5Pt2Zn2", "space_group": "P-1", "property": "relaxed structure and formation energy", "method": {"name": "r²SCAN", "program": "dft", "known_error": "On magnetic metals in our tests, it missed measured formation enthalpies by 0.08 eV per atom and volumes by 2% on average. Its competing phases and elements may have used any of our builds. Put on one zero, their energies agreed within 0.13 meV per atom in nine of ten, but about one magnetic run in fifty ended in another state."}, "notes": ["A learned potential took the relaxation's first steps, and DFT finished it. No distortion of lower symmetry was looked for, except any that an order of spins or orbitals brings, so the crystal may be unstable against one.", "The values with spin–orbit coupling rest on a further run, with no atom moved and the spins started along c. All the others leave it out.", "The hull is built from a list of measured and predicted phases of these elements, in the same method. Most of those were relaxed by a learned potential and then loosely by DFT, which in a few left the potential's cell as it was.", "In our tests the cohesive energies of 22 transition metals missed by 0.4 eV per atom on average, and a compound carries its elements' errors in proportion.", "The states at the Fermi level are averaged over about 0.1 eV.", "A label such as Ni1 counts that element's sites, in the structure's order.", "The formation energy is relative to ferromagnetic fcc Ni, fcc Pt and hcp Zn.", "Our list of phases has no other structure of this formula, so none was compared.", "r²SCAN can give a metal moments that are too large, or that the real one lacks, and can choose the wrong order."], "structure": {"cell": {"a": 4.435, "b": 4.483, "c": 5.843, "alpha": 74.83, "beta": 83.24, "gamma": 80.17}, "sites": [["Ni", "1a", 0, 0, 0], ["Ni", "2i", 0.223, 0.1109, 0.5571], ["Ni", "2i", 0.3292, 0.6802, 0.3397], ["Pt", "2i", 0.1194, 0.5473, 0.7692], ["Zn", "2i", 0.4434, 0.2127, 0.1221]], "relaxed_in": "r²SCAN", "before_relaxation": {"source": "a calculated one from the Alexandria database", "space_group": "P-1", "cell": {"a": 4.498, "b": 4.519, "c": 5.893, "alpha": 74.91, "beta": 83.38, "gamma": 79.96}, "sites": [["Ni", "1a", 0, 0, 0], ["Ni", "2i", 0.2227, 0.1086, 0.5565], ["Ni", "2i", 0.3296, 0.6755, 0.3406], ["Pt", "2i", 0.1195, 0.5493, 0.7706], ["Zn", "2i", 0.4432, 0.2112, 0.1236]]}}, "values": {"formation_energy_eV_per_atom": -0.183, "energy_above_hull_meV_per_atom": 98, "cohesive_energy_eV_per_atom": 4.36, "band_gap_eV": 0.0, "states_at_fermi_level_per_eV_per_atom": 0.76, "unenhanced_sommerfeld_coefficient_mJ_per_K2_per_mol_of_atoms": 1.8, "density_g_per_cm3": 12.27, "volume_Å3_per_atom": 12.24, "magnetic_order": "ferromagnetic", "kind_of_order_is_decided_in_this_method": true, "net_moment_μB_per_formula_unit": 3.12, "formation_energy_with_spin_orbit_eV_per_atom": -0.178, "band_gap_with_spin_orbit_eV": 0.0, "states_at_fermi_level_with_spin_orbit_per_eV_per_atom": 0.8, "dimensions_of_bonding": 3, "is_polar": false, "nearest_neighbours_Å": {"Ni–Zn": 2.5, "Ni–Pt": 2.52, "Ni–Ni": 2.53}, "neighbours": {"Ni1": "4 Ni (2 at 2.57 and 2 at 2.61 Å), 4 Zn (2 at 2.57 and 2 at 2.58 Å) and 4 Pt (2 at 2.58 and 2 at 2.67 Å) [cuboctahedron]", "Ni2": "2 Zn at 2.51 and 2.57 Å, 7 Ni at 2.53 to 2.63 Å and 3 Pt (1 at 2.53, 1 at 2.58 and 1 at 2.60 Å) [cuboctahedron]", "Ni3": "3 Zn (1 at 2.50, 1 at 2.67 and 1 at 2.72 Å), 3 Pt (1 at 2.52, 1 at 2.56 and 1 at 2.60 Å) and 6 Ni at 2.53 to 2.63 Å [cuboctahedron]", "Pt": "8 Ni at 2.52 to 2.67 Å, 3 Zn (1 at 2.59, 1 at 2.62 and 1 at 2.63 Å) and 1 Pt at 2.73 Å [cuboctahedron]", "Zn": "7 Ni at 2.50 to 2.72 Å, 3 Pt (1 at 2.59, 1 at 2.62 and 1 at 2.63 Å) and 2 Zn at 2.62 and 2.70 Å [cuboctahedron]"}, "lowest_mixture_of_other_formulas": [{"formula": "Ni", "share_of_atoms": 0.556}, {"formula": "PtZn", "space_group": "P4/mmm", "share_of_atoms": 0.444, "formation_energy_eV_per_atom": -0.632, "structure_is_from": "the Materials Project"}], "energy_above_that_mixture_meV_per_atom": 98}, "run_times": {"relaxation_and_ground_state": ["The learned potential PET-OMat, first guess at the structure, which DFT may not use (9 atoms): 14 s on 4 vCPUs (AMD EPYC).", "r²SCAN single point, 2 runs (9 atoms): 17 s (90 k-points, spin-polarised) and 27 s (300 k-points, light settings) on 4 vCPUs (Intel Xeon).", "r²SCAN single point, 39 runs (spin-polarised): from 8 s (9 atoms, 300 k-points, light settings) to 2.2 min (36 atoms, 231 k-points) on 16 vCPUs, summing to 19 min.", "r²SCAN relaxation, 4 runs (spin-polarised, 5 steps): from 28 s (9 atoms, 378 k-points) to 3.3 min (36 atoms, 231 k-points) on 16 vCPUs (AMD EPYC), summing to 5.0 min.", "r²SCAN single point, 3 runs (18 atoms, spin-polarised, light settings): from 47 s (160 k-points) to 1.8 min (180 k-points) on 16 vCPUs, summing to 3.6 min.", "r²SCAN single point with band energies, 2 runs (9 atoms, 924 k-points, spin-polarised): 47 s (bands at 565 k-points) and 48 s (bands at 564 k-points) on 16 vCPUs (AMD EPYC).", "r²SCAN single point with density of states (9 atoms, 196 k-points, 1,568-point k-mesh for the density of states, spin-polarised): 21 s on 16 vCPUs (AMD EPYC).", "r²SCAN+SOC single point with density of states (9 atoms, 196 k-points, 1,568-point k-mesh for the density of states): 1.8 min on 16 vCPUs (AMD EPYC).", "Together these used 8.5 vCPU-hours."]}}